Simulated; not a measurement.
{"formula": "YAgOSe", "space_group": "P4/nmm", "property": "relaxed structure and formation energy", "method": {"name": "r²SCAN", "program": "our DFT code", "known_error": "On compounds other than oxides and halides in our tests, it missed measured formation enthalpies by 0.06 eV per atom and volumes by 1.6% on average. Its competing phases and elements may have used any of our builds. Put on one zero, their energies agreed within 0.13 meV per atom in nine of ten, but about one magnetic run in fifty ended in another state."}, "notes": ["The hull is built from a list of measured and predicted phases of these elements, in the same method. Most of those were relaxed by a learned potential and then loosely by DFT, which in a few left the potential's cell as it was.", "In our tests the cohesive energies of 22 transition metals missed by 0.4 eV per atom on average, and a compound carries its elements' errors in proportion.", "Our list of phases has no other structure of this formula, so none was compared.", "r²SCAN puts Cu's and Ag's filled d levels too high, so such a compound's gap is typically 0.6 to 1.1 eV too narrow, and can close."], "caution": "Some of these results are doubtful; see the notes after them.", "structure": {"origin_choice": 2, "cell": {"a": 3.94, "c": 9.43}, "sites": [["Ag", "2a", 0.75, 0.25, 0], ["Y", "2c", 0.25, 0.25, 0.3845], ["O", "2b", 0.75, 0.25, 0.5], ["Se", "2c", 0.25, 0.25, 0.7909]], "relaxed_in": "r²SCAN", "before_relaxation": {"source": "a calculated one from the Open Quantum Materials Database", "space_group": "P4/nmm", "origin_choice": 2, "cell": {"a": 3.972, "c": 9.285}, "sites": [["Ag", "2a", 0.75, 0.25, 0], ["Y", "2c", 0.25, 0.25, 0.3822], ["O", "2b", 0.75, 0.25, 0.5], ["Se", "2c", 0.25, 0.25, 0.7897]]}}, "values": {"formation_energy_eV_per_atom": -2.163, "energy_above_hull_meV_per_atom": 25, "cohesive_energy_eV_per_atom": 5.25, "band_gap_eV": 1.54, "gap_is_direct": true, "least_direct_gap_eV": 1.54, "density_g_per_cm3": 6.62, "volume_Å3_per_atom": 18.3, "magnetic_order": "none", "dimensions_of_bonding": 3, "is_polar": false, "nearest_neighbours_Å": {"Y–O": 2.25, "Ag–Ag": 2.79, "Ag–Se": 2.79}, "neighbours": {"Ag": "4 Ag at 2.79 Å and 4 Se at 2.79 Å [AgSe₄ tetrahedron, angles 90 to 120°]", "Y": "4 O at 2.25 Å and 4 Se at 3.24 Å [1 more Se at 3.83 Å]", "O": "4 Y at 2.25 Å", "Se": "4 Ag at 2.79 Å and 4 Y at 3.24 Å"}, "shortest_distances_of_other_pairs_Å": {"Y–Y": 3.54}, "lowest_mixture_of_other_formulas": [{"formula": "Y2O2Se", "space_group": "P-3m1", "share_of_atoms": 0.625, "formation_energy_eV_per_atom": -3.421, "structure_is_from": "the Materials Project"}, {"formula": "Ag2Se", "space_group": "P2_12_12_1", "share_of_atoms": 0.375, "formation_energy_eV_per_atom": -0.132, "structure_is_from": "the Materials Project"}], "energy_above_that_mixture_meV_per_atom": 25}, "repeats": [{"of": "relaxation and ground state", "report": ["VASP relaxed YAgOSe again in r²SCAN, from our DFT code's structure but with its own starting spins, with VASP's own PAW files and energies of the elements. Our DFT code's values are in brackets.", "It has space group P4/nmm, with a = 3.941 Å (3.940 Å), c = 9.426 Å (9.430 Å), and no atom shifted by more than 0.001 Å within the cell.", "Formation energy: −2.162 eV per atom (−2.163).", "Volume: 18.30 Å³ per atom (18.30).", "Gap: 1.52 eV (1.54)."], "run_times": {"this_calculation": ["The learned potential PET-OMat, finite-difference Hessian to precondition DFT's relaxation (8 atoms): 13 s on 4 vCPUs (AMD EPYC)."]}}], "notes_on_the_results": {"notes": ["A learned potential took the relaxation's first steps, and DFT finished it. Its relaxation looked for no distortion of lower symmetry, except any that an order of spins or orbitals brings. A separate calculation of its harmonic phonons, in the same method, gave an imaginary mode. That may mean that the crystal would distort at 0 K. These values are for the structure as given.", "Through its 4 Se, Ag shares edges with 4 Ag and 4 Y, and corners with 4 Ag (Ag–Se–Ag 90°) and 8 Y. Through its 4 O and 4 Se, Y shares faces with 4 Y, edges with 4 Ag and 4 Y, and corners with 8 Ag and 4 Y.", "The formation energy is relative to fcc Ag, hcp Y (ferromagnetic in r²SCAN, unlike the real metal; the moments lower that metal by about 40 meV per Y atom), O₂ molecules and trigonal Se.", "No moments survive from a start with parallel spins.", "The band gap is direct, at Γ."]}, "run_times": {"relaxation_and_ground_state": ["The learned potential PET-MAD, first guess at the structure, which DFT may not use (8 atoms): 18 s on 4 vCPUs (AMD EPYC).", "Our DFT code, r²SCAN single point, 2 runs (8 atoms): 10 s (256 k-points) and 11 s (64 k-points, spin-polarised) on 4 vCPUs (AMD EPYC).", "Our DFT code, r²SCAN relaxation (8 atoms, 64 k-points, 6 steps): 11 s on 4 vCPUs (AMD EPYC).", "Our DFT code, r²SCAN single point with band energies, 2 runs (8 atoms, 64 k-points): 7 s (bands at 3 k-points) and 11 s (bands at 63 k-points) on 4 vCPUs (AMD EPYC).", "Together these used 4.5 vCPU-minutes."]}}